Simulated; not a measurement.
{"formula": "BaRuO3", "space_group": "R-3m", "property": "relaxed structure and ground state", "method": {"name": "LAK", "program": "VASP 6.6.1", "in_general": "The crystal is relaxed with density functional theory in VASP, a plane-wave PAW code, using LAK, a meta-GGA functional, with spin. DFT starts from a learned potential's guess (PET-MAD or PET-OMat) where that lies near the starting structure, and from the starting structure too where the guess goes far. A few collinear magnetic orders are tried wherever a moment survives, and the relaxation keeps the starting symmetry unless such an order lowers it. All this is at 0 K, for perfectly ordered crystals, without zero-point energy, spin–orbit coupling, a Hubbard U or long-range dispersion forces. VASP gives the energies, forces and stresses, and our own optimiser moves the atoms and the cell, with the stress corrected for the finite cutoff."}, "caution": "Some of these results are doubtful; see the notes after them.", "structure": {"cell": {"a": 5.847, "c": 21.897}, "sites": [["Ba", "3a", 0, 0, 0], ["Ba", "6c", 0, 0, 0.2181], ["Ru", "3b", 0, 0, 0.5], ["Ru", "6c", 0, 0, 0.3832], ["O", "9e", 0.5, 0, 0], ["O", "18h", 0.1551, 0.8449, 0.5589]], "relaxed_in": "LAK", "starting_structure": "a calculated one from the Materials Project", "before_relaxation": {"space_group": "R-3m", "cell": {"a": 5.795, "c": 21.589}, "sites": [["Ba", "3a", 0, 0, 0], ["Ba", "6c", 0, 0, 0.2179], ["Ru", "3b", 0, 0, 0.5], ["Ru", "6c", 0, 0, 0.3831], ["O", "9e", 0.5, 0, 0], ["O", "18h", 0.156, 0.844, 0.5585]]}}, "values": {"volume_Å3_per_atom": 14.41, "density_g_per_cm3": 6.6, "formation_energy_eV_per_atom": -2.111, "band_gap_eV": 0.27, "least_direct_gap_eV": 0.3, "magnetic_order": "antiferromagnetic", "net_spin_moment_μB_per_formula_unit": 0.0, "largest_atomic_spin_moment_μB": 1.25}, "notes_on_the_results": {"notes": ["Relaxed BaRuO₃: space group R-3m, 15 atoms in the primitive cell, 14.41 Å³ per atom, 6.60 g/cm³", "Neighbours: Ba1 has 12 O (6 at 2.92 and 6 at 2.97 Å) [BaO₁₂ cuboctahedron]. Ba2 has 12 O (6 at 2.93, 3 at 3.02 and 3 at 3.04 Å) [BaO₁₂ anticuboctahedron]. Ru1 has 6 O at 2.03 Å and 2 Ru at 2.56 Å [RuO₆ octahedron, angles 84 to 96°]. Ru2 has 6 O (3 at 2.01 and 3 at 2.02 Å) and 1 Ru at 2.56 Å [RuO₆ octahedron, angles 85 to 93°]. O1 has 2 Ru at 2.01 Å (180° apart) and 4 Ba (2 at 2.92 and 2 at 3.04 Å). O2 has 2 Ru at 2.02 and 2.03 Å (78° apart) and 4 Ba (2 at 2.93, 1 at 2.97 and 1 at 3.02 Å). The shortest Ba–Ru distance is 3.55 Å.", "Formation energy: −2.111 eV per atom, from bcc Ba (space group Im-3m), hcp Ru (space group P6_3/mmc) and O₂ molecules.", "Magnetism: undecided, since the states that were compared may fill their orbitals differently. The results here are for the one that ends lowest, which is antiferromagnetic, with no net moment. Spins are opposed in half of the Ru1–Ru2 pairs at 2.56 Å. The spins form (012) layers 1.1 to 2.4 Å apart, three up and three down. The pairs that O bridges at over 140° are Ru–O–Ru at 4.02 Å (180°), 1/3 opposed. The moments within atomic spheres, whose radii are about 0.4 of each atom's shortest bond and so grow with it, are Ru1 ±0.71; Ru2 ±1.25 and ±0.95; O1 ±0.21 and ±0.04; O2 ±0.10 and ±0.02 μB.", "This is the lowest state found from 17 collinear starts. On the structure relaxed from parallel spins, rougher runs with fewer k-points give the states these energies in meV per Ru, by the share of pairs that are opposed: this order (half of Ru1–Ru2 at 2.54 Å and 1/3 of Ru2–Ru2 at 4.03 Å), −26; all of Ru2–Ru2 at 4.03 Å (1.1 μB on only 2/3 of the Ru), −17.6; half of Ru1–Ru2 at 2.54 Å and none of Ru2–Ru2 at 4.03 Å, −8.2; parallel (1.0 μB on only 2/3 of the Ru), 0. With each relaxed and with the full k-points, this state lies 45 meV per Ru below parallel spins. The list leaves out further states, from +9.1 up.", "The starting symmetry leaves electrons in a partly filled degenerate level, which this order's lower symmetry splits. Parallel spins weren't found with it split alike, so the difference between the two isn't a coupling of spins alone, and isn't counted as one.", "This order strains the crystal by up to 0.3% and shifts atoms by up to 0.07 Å, which is averaged out in the structure above. Before that averaging, Ru1 has 6 O at 2.01 to 2.07 Å; half of Ru2 has 6 O at 1.98 to 2.05 Å and half has 6 O at 1.98 to 2.03 Å.", "Band gap (LAK): 0.27 eV, indirect. The least direct gap is 0.30 eV. That is in the zone of the magnetic cell, which is twice as large as the crystal's primitive cell and folds its bands."]}, "run_times": {"this_calculation": ["VASP, LAK single point, 13 runs (15 atoms, light settings): from 2.9 min (108 k-points) to 8.3 min (128 k-points, spin-polarised) on 4 vCPUs, summing to 82 min.", "VASP, LAK single point, 12 runs (spin-polarised): from 4.5 min (30 atoms, 49 k-points, light settings) to 31 min (30 atoms, 54 k-points, light settings) on 16 vCPUs, summing to 2.7 h.", "The learned potential PET-OMat, finite-difference Hessian to precondition DFT's relaxation, 4 runs: from 10 s (15 atoms) to 16 s (30 atoms) on 4 vCPUs (Intel Xeon), summing to 51 s.", "VASP, LAK relaxation, 3 runs (spin-polarised): from 10 min (15 atoms, 108 k-points, 4 steps) to 60 min (30 atoms, 24 k-points, 7 steps) on 16 vCPUs (AMD EPYC), summing to 86 min.", "VASP, LAK relaxation (30 atoms, 48 k-points, spin-polarised, 5 steps): 41 min on 32 vCPUs (AMD EPYC).", "VASP, LAK single point with band energies (30 atoms, 48 k-points, bands at 168 k-points, spin-polarised): 65 min on 32 vCPUs (AMD EPYC).", "Together these used 128 vCPU-hours."]}}